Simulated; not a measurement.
{"formula": "CeRhSiH", "space_group": "P4/nmm", "property": "band gap", "method": {"name": "HSE06, without phonons or spin–orbit coupling", "program": "dft", "known_error": "In our tests HSE06 closed several narrow gaps, of up to 0.3 eV, and an optical one of 0.75 eV. A zero can also be false where the real crystal has a lower symmetry."}, "notes": ["The remaining notes are on the crystal's structure and ground state.", "r²SCAN leaves the 4f electron of trivalent Ce at the Fermi level, which can make an insulator a metal. A partly filled 4f shell has several states in r²SCAN, and a calculation can end in one that is up to 0.1 eV per atom above the lowest.", "r²SCAN can give a metal moments that are too large, or that the real one lacks, and can choose the wrong order."], "caution": "Some of these results are doubtful; see the notes after them.", "values": {"band_gap_eV": 0.0, "sizes_of_the_largest_moments_within_atomic_spheres_μB": {"Ce": 0.94}}, "structure": {"origin_choice": 2, "cell": {"a": 4.053, "c": 7.8}, "sites": [["Ce", "2c", 0.25, 0.25, 0.3338], ["Rh", "2a", 0.75, 0.25, 0], ["Si", "2c", 0.25, 0.25, 0.8381], ["H", "2b", 0.75, 0.25, 0.5]], "relaxed_in": "r²SCAN", "starting_structure": "a calculated one from the Alexandria database"}, "ground_state": {"method": "r²SCAN", "program": "dft", "energy_above_hull_meV_per_atom": 0, "band_gap_eV": 0.0, "magnetic_order": "antiferromagnetic"}, "notes_on_the_results": {"notes": ["HSE06's state is the lower of two that were found with the d or f orbitals filled differently, by 7 meV per atom.", "The remaining notes are on the crystal's structure and ground state.", "In its magnetic order, a distortion shifts atoms by up to 0.01 Å, which is averaged out in the structure that is given."]}, "run_times": {"this_property": ["HSE06 single point with band energies, 2 runs (16 atoms, 72 k-points, bands at 14 k-points, spin-polarised): 20 to 27 min each on 16 vCPUs (Intel Xeon).", "PBEsol+U single point, 4 runs (16 atoms, 12 k-points, spin-polarised): 47 s to 3.6 min each on 4 vCPUs (Intel Xeon), summing to 8.4 min.", "PBEsol+U search for the lowest filling of the orbitals (16 atoms, 12 k-points, spin-polarised, light settings): 99 s on 4 vCPUs (Intel Xeon).", "Together these used 13 vCPU-hours."]}}